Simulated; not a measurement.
{"formula": "LiBaPO4", "space_group": "P31c", "property": "lattice thermal conductivity", "of": {"temperature_K": 600}, "method": {"name": "the phonons' Boltzmann equation with three-phonon, four-phonon and isotope scattering, and wave-like tunnelling between branches, on forces from r²SCAN", "program": "The DFT code, phono3py 4.13 and FourPhonon 1.3, with our own scripts for the force constants", "known_error": "In our tests near 300 K, some in PBEsol, crystals that were too anharmonic for this method or had imaginary modes came out at 0.3 to 4 times the measured value."}, "notes": ["The crystal is taken as perfectly ordered, and any mixing of its elements on one kind of site, as in a solid solution, would usually lower the conductivity, and greatly if their masses differ widely.", "An element's sites are numbered in the order in which the structure lists them.", "Wavevectors q are in the reciprocal axes of the conventional cell.", "The remaining notes are on the crystal's structure and ground state.", "The gap in r²SCAN is typically 20 to 30% too narrow, by our tests."], "caution": "Some of these results are doubtful; see the notes after them.", "values": {"conductivity_W_per_m_K": null}, "structure": {"cell": {"a": 5.116, "c": 8.692}, "sites": [["Li", "2b", "1/3", "2/3", 0], ["Ba", "2a", 0, 0, 0.1923], ["P", "2b", "1/3", "2/3", 0.3956], ["O", "2b", "1/3", "2/3", 0.2175], ["O", "6c", 0.0519, 0.3757, 0.4505]], "relaxed_in": "r²SCAN", "starting_structure": "a calculated one from the Open Quantum Materials Database"}, "ground_state": {"method": "r²SCAN", "program": "dft", "energy_above_hull_meV_per_atom": 7, "magnetic_order": "none"}, "notes_on_the_results": {"notes": ["The conductivity isn't settled, since at 600 K the calculated widths of its phonons are on average 19.6% of their frequencies, counting none as over 100%, and we trust this perturbation theory only up to 8%. Without four-phonon scattering, whose calculated rates are unsure once they are so high, the mean width would be 8.3%. The fitted force constants give no imaginary phonon.", "The solution itself came to 0.78 W/(m K), as a mean over directions. That and the figures below may be far off, and count as no values. In our tests, crystals that were too anharmonic mostly came out at 0.4 to 0.9 times their measured conductivities, but CuI at 4 times. The force constants were fitted to the forces in 100 randomly displaced supercells, with Born charges found by perturbation theory with r²SCAN.", "By direction, the solution came to 0.71 W/(m K) in the plane of a and b, and 0.91 along c.", "The heat capacity is 2.59 MJ/(m³ K). In displacements as large as classical thermal motion's, the cubic forces are 21% of the harmonic ones. The strongest bonds set that figure, which says little of a loosely held atom. Over all the modes, most of which carry little heat, the phonons' widths are on average 19.6% of their frequencies, and would be 8.3% without four-phonon scattering. Four-phonon collisions make 46% of the scattering of those that carry the heat.", "Half of the heat is carried by phonons below 67 cm⁻¹, and nine tenths below 413, in a spectrum that reaches 1110 and whose widest gap runs from 615 to 954. Half is carried by free paths of over 0.64 nm, in modes that hold 2.3% of the heat capacity. Half is carried by phonons that are faster than 2.1 km/s, and half by those that live longer than 0.35 ps. These medians follow whichever modes still carry the heat, so more scattering can raise them.", "By frequency, in steps of 100 cm⁻¹ from zero, the shares of the heat are 62, 17, 8, 1, 5 and 3%, with 3% above 600. By branch, counted from the lowest at each wavevector, the first 6 carry 13, 27, 13, 3, 5 and 1%, and the other 36 together 38%.", "These are the 8 modes with the largest shares of the heat on this mesh of 605 wavevectors, each with its number of equivalent wavevectors, its frequency, speed and lifetime, and their joint share: branch 2 at q = (1/11, 0, 0), ×6, 22 cm⁻¹, 3.1 km/s, 4.1 ps, 6.8%; branch 3 at q = (0, 0, 1/5), ×2, 47 cm⁻¹, 6.0 km/s, 2.5 ps, 6.3%; branch 2 at q = (1/11, 0, 1/5), ×12, 32 cm⁻¹, 3.1 km/s, 1.6 ps, 5.2%; branch 2 at q = (1/11, 0, 2/5), ×12, 53 cm⁻¹, 2.8 km/s, 1.3 ps, 2.5%; branch 3 at q = (1/11, 0, 1/5), ×12, 54 cm⁻¹, 4.1 km/s, 0.36 ps, 2.0%; branch 2 at q = (2/11, 0, 1/5), ×12, 45 cm⁻¹, 2.7 km/s, 0.98 ps, 1.7%; branch 3 at q = (1/11, 0, 0), ×6, 32 cm⁻¹, 4.3 km/s, 0.41 ps, 1.3%; branch 1 at q = (1/11, 0, 1/5), ×12, 25 cm⁻¹, 2.9 km/s, 0.41 ps, 1.1%. The modes nearest Γ also stand for the longer waves that the mesh misses, so their shares, and those of the lowest frequencies, depend on the mesh. The four-phonon rates are sampled at random, so the lifetime and share of a mode that is scattered mostly that way can be far off.", "It would be 30% higher without four-phonon scattering, the same with one isotope of each element, and the same by relaxation times, which treat every collision as resisting the flow. Tunnelling between modes gives 73% of it, or 0.57 W/(m K), which is left out of the shares of the heat above. Our own correction for the longest sound waves, which phono3py's mesh samples poorly, gives 3% of the conductivity. In grains of 100 nm, whose walls scatter every phonon, it is 0.77 W/(m K), or 99% as much. That includes 0.57 W/(m K) of tunnelling, which was calculated again with the walls' scattering added to the modes' widths. Of the heat in those grains, tunnelling aside, half is carried below 71 cm⁻¹ and nine tenths below 416, and the lowest three branches carry 52%. With tunnelling, the conductivity within such a grain is 0.71 W/(m K) along a, 0.71 along b and 0.90 along c. Tunnelling isn't calculated again for the mean values without four-phonon scattering and with one isotope of each element, but is held at 0.57 W/(m K).", "By the fitted force constants, the lowest optical mode at Γ is 53 cm⁻¹, with 67% of its kinetic energy on O (42% on O2 and 26% on O1) and 32% on Ba; and the lowest mode of the waves that double the cell, at A, is 52 cm⁻¹, moving the atoms mostly perpendicular to c, with 65% of its kinetic energy on Ba and 24% on O (23% on O2). A mode can be low because its atoms are heavy, so these shares needn't show which atom is held most loosely.", "At 600 K its phonons are strongly damped. Heat then also shifts their frequencies, which is left out, and can change the value by a third or more. The widths and the four-phonon share may be too high, and the conductivity too low, since the crystal has stiff bonds, with phonons up to 1110 cm⁻¹, and where such bonds swing, as in a molecular ion, this method can overstate four-phonon scattering.", "A separate calculation of its harmonic spectrum, by frozen waves, found no imaginary mode at its own wavevectors.", "The remaining notes are on the crystal's structure and ground state.", "The crystal's relaxation began in space group Cc with 14 atoms in the primitive cell, and ended within 0.03 Å of the higher symmetry of space group P31c."]}, "run_times": {"this_property": ["Drawing of randomly displaced supercells: 3 s on 4 vCPUs (AMD EPYC).", "r²SCAN single point, 72 runs: from 6 s (70 atoms, 4 k-points) to 14 s (70 atoms, 2×2×2 k-mesh) on 16 vCPUs (AMD EPYC), summing to 10 min.", "r²SCAN single point, 32 runs: from 14 s (42 atoms, 6 k-points) to 21 s (42 atoms, 2×2×2 k-mesh) on 4 vCPUs (AMD EPYC), summing to 9.5 min.", "r²SCAN DFPT permittivity and Born charges with their ground state (14 atoms, 48 k-points, further k-points of its own for the field's response): 15 s on 16 vCPUs (AMD EPYC).", "phono3py and FourPhonon, phonon Boltzmann transport with three-phonon scattering and randomly sampled four-phonon processes, after a fit of force constants to given forces (14 atoms, 605 three-phonon q-points): 4.3 min on 16 vCPUs (AMD EPYC).", "Together these used 4.6 vCPU-hours."]}}